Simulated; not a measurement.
{"formula": "CuZn2InSe4", "space_group": "I-42m", "property": "vacancy", "of": {"defect": "Zn vacancy", "charge": 0}, "method": {"name": "r²SCAN supercell, relaxed in a fixed cell", "program": "dft", "known_error": "In 25 pure metals the vacancy's energy was 0.3 eV from the measured one on average and up to 1.1 eV off, and five vacancies other than O's in compounds with a gap were 0.2 to 1.1 eV too low; no alloy or metallic compound was checked, and of magnetic compounds only two oxides, whose O vacancies were 0.3 and 0.9 eV too high."}, "notes": ["It is in a supercell of 64 atoms that repeats every 11.5 Å.", "In the compound the chemical potential of Zn is at most its element's, and wherever it is lower, the vacancy costs less by as much.", "This functional tends to spread holes that may really be localised, with a distortion and a deep level, and no starting structure was made to localise a single one.", "Only the neutral defect was calculated, though in a crystal with a gap a charged one may cost less.", "The remaining notes are on the crystal's structure and ground state.", "r²SCAN puts Cu's and Ag's filled d levels too high, so such a compound's gap is typically 0.6 to 1.1 eV too narrow, and can close."], "caution": "Some of these results are doubtful; see the notes after them.", "values": {"formation_energy_with_its_atom_put_in_its_element_eV": 2.26, "the_same_with_no_atom_moved_eV": 2.67, "element_as": "hcp Zn (space group P6_3/mmc)", "change_of_net_moment_muB": 0.0}, "structure": {"cell": {"a": 5.735, "c": 11.497}, "sites": [["Cu", "2a", 0, 0, 0], ["Zn", "4d", 0, 0.5, 0.25], ["In", "2b", 0, 0, 0.5], ["Se", "8i", 0.2356, 0.2356, 0.1284]], "relaxed_in": "r²SCAN", "starting_structure": "a calculated one from the Materials Project"}, "ground_state": {"method": "r²SCAN", "program": "dft", "energy_above_hull_meV_per_atom": 5, "magnetic_order": "none"}, "notes_on_the_results": {"notes": ["Relaxing moves the nearest atoms: 4 Se by 0.12 Å inwards.", "The crystal's gap in r²SCAN is 0.71 eV, and the vacancy leaves 2.0 holes in the valence band or near it. Electrons or holes crowd the band of so small a cell, and an estimate of that, 0.26 eV, has been taken off the energy. Even so, the vacancy's energy can lie 0.5 eV from a lone one's.", "A learned potential (PET-OMat) gave DFT its first guess, and found no other low minimum by pushing the atoms around this vacancy. Two further starting structures for DFT had a new bond between two of the vacancy's anions. Those gave no clearly lower form."]}, "run_times": {"this_property": ["The learned potential PET-OMat, relaxations of a supercell with a vacancy (63 atoms, 1 defect position): 39 s on 16 vCPUs (AMD EPYC).", "r²SCAN relaxation in a fixed cell, 4 runs (9 k-points): from 21 s (64 atoms, 4 steps) to 2.1 min (63 atoms, 8 steps) on 16 vCPUs, summing to 5.1 min.", "r²SCAN single point, 8 runs (63 atoms): from 33 s to 2.6 min (both of those: 9 k-points, spin-polarised) on 16 vCPUs, summing to 11 min.", "r²SCAN single point (8 atoms, 72 k-points): 11 s on 4 vCPUs (Intel Xeon).", "Together these used 4.5 vCPU-hours.", "Its runs, timed or not, include those on the perfect crystal, but not any shared ones behind its element's energy."]}}